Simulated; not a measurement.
{"layers_of": "Al", "formula": "Al", "series": "Only the coverage changes.", "face": "CoAl(110)", "about": "Part of a network of reactions for the thermal atomic layer deposition of CoAl on itself. The slab was cut from the crystal at rev-vdW-DF2's lattice (a = 2.839 Å), and is 6.2 Å thick, with its lowest 50% of atoms held and Al and Co outermost. It's the face that NiAl and RhAl have lowest in rev-vdW-DF2, and its surface energy is 5% above that of CoAl's own lowest, (210), at the middle of the film's range of chemical potentials. In rev-vdW-DF2's tests of this slab with Cl, CO and an adatom, a finer k-mesh than the energies' moved an energy of adsorption by up to 0.02 eV (0.8%), a wider cell (where the site was the same) by 0.006 eV (0.3%), and more held layers by 0.04 eV (1.9%), where the percentages are of those energies' mean size. The clean slab has no moment in rev-vdW-DF2, but r²SCAN+rVV10 has a magnetic state that is 41 meV an atom lower, which isn't used.", "method": "Plane-wave PAW DFT in our DFT code. rev-vdW-DF2 made the structures and vibrations, from starts that learned potentials proposed, and r²SCAN+rVV10, optB88-vdW and RPBE are single points on those structures. optB88-vdW is close kin to rev-vdW-DF2, so their agreement shows little. RPBE has no dispersion, so it binds large fragments too weakly, to the slab and to each other. A star marks what is adsorbed. Energies are electronic, with no zero-point energy unless they say so. PET-MAD ran with D3 dispersion. The slab is Al32Co32, with its lowest 32 atoms held, in a cell of 0.91 nm² by 22.5 Å, with a dipole correction. Its k-mesh is 2×2 shifted for structures and 3×3 shifted for energies, which are extrapolated from a Gaussian smearing of 0.2 eV. Each energy had a search for lower electronic states. rev-vdW-DF2's also tested for a magnet, and the other methods have spin only where it found one. Each layer is the lowest that was found with every copy whole and touching the slab, and with no atom of the slab over about 1.8 Å from its site. It has to repeat with the cell, so an order that doesn't fit is missed. Copies may not come within bonding distance, of about 1.25 single bonds, except by metal, Si or B atoms, or as bare P. Nothing here tests a layer against breaking up, or against a compound of the film.", "known_errors": ["Against 9 binding energies of H, O and small molecules on Ru, Rh and Ir, derived from measurements, the mean absolute error was 0.33 eV (29% of the mean size) in rev-vdW-DF2, 0.49 (43%) in r²SCAN+rVV10, 0.33 (29%) in optB88-vdW and 0.29 (25%) in RPBE. In rev-vdW-DF2, all of them were too strong. RPBE's error is mostly that of NH₃ and two alkanes, which it binds too weakly or not at all. In rev-vdW-DF2, 7 differences between them of over 0.2 eV (0.61 on average) were 25% off, and 100% had the right sign. So rev-vdW-DF2 missed our pass mark (0.2 eV and 25%, with differences under 50% off and 85% right in sign). Trends between faces are barely tested. No measured case had a halogen, a precursor or a large ligand, or was on Mo or a compound.", "Against the 7 densest layers seen in vacuum on Ru and Rh, the mean absolute error was 0.10 of a layer (17% of the mean size) in rev-vdW-DF2, 0.14 (23%) in r²SCAN+rVV10, 0.10 (17%) in optB88-vdW and 0.08 (14%) in RPBE. Ours end where one more molecule binds by under 30 kT, partly at assumed temperatures, and Cl's and Br's were 56% and 31% too dense in rev-vdW-DF2, though slow sticking may limit the measured ones. Against 2 measured falls of binding with coverage on Ru, the mean absolute error was 0.18 eV (41% of the mean size) in rev-vdW-DF2, 0.15 (34%) in r²SCAN+rVV10, 0.18 (40%) in optB88-vdW and 0.07 (16%) in RPBE. So rev-vdW-DF2 met our pass mark (20% in the layers, and 0.2 eV and 50% in the falls). No measured case was of a large ligand, or on Mo or a compound.", "For 42 random fragments and faces, a search twice as long from another seed differed by 0.010 eV a copy on average over 216 counts (4% of their mean change with coverage), and 0.24 at worst, where no atom of the slab had moved by over 0.8 Å. Where one had, it was 0.037 eV a copy on average over 69 counts (11% of their mean change with coverage), and 0.23 at worst.", "In 54 random cases with no spin in the narrower cells, VASP's r²SCAN+rVV10 gave the changes in a copy's mean energy with coverage within 0.011 eV of this program's on average (2.4% of their mean size), and 0.05 eV at worst."], "search": "At each count the learned potential PET-MAD began 64 to 96 relaxations, of ordered and random arrangements and of changes to the lowest. Another learned potential also ranked the lowest, with short anneals. DFT relaxed up to 4 of each count, and a lower one may exist.", "reaction": "Al(solid) → Al*", "how_to_read": "A further copy's energy is the mean for those added since the row before. Structures have z from the clean slab's highest atom. Only the last listed copy vibrates, with everything else still, and it needn't be a typical one.", "clean_face_in_rev-vdW-DF2": {"sides_Å": [[9.83, 0.0], [-3.28, 9.27]], "repeats_of_its_smallest_cell": 8, "work_function_eV": 5.0, "highest_atoms_Å": "Al 4.92 6.95 -2.12; Al 0.00 6.95 -2.12; Al 3.28 4.64 -2.12; Al 6.56 2.32 -2.12; Al -1.64 4.64 -2.12; Al 1.64 2.32 -2.12; Al 1.64 9.27 -2.12; Al -3.28 9.27 -2.12; Co 5.74 4.64 -2.14; Co 0.82 4.64 -2.14; Co 4.10 2.32 -2.14; Co 4.10 9.27 -2.14; Co -0.82 2.32 -2.14; Co -0.82 9.27 -2.14; Co 2.46 6.95 -2.14; Co -2.46 6.95 -2.14; Al 6.56 5.80 0.00; Al 1.64 5.79 0.00; Al 4.92 3.48 0.00; Al 8.19 1.16 0.00; Al 0.00 3.48 0.00; Al 3.28 1.16 0.00; Al 3.28 8.11 0.00; Al -1.64 8.11 0.00; Co 4.10 5.80 -0.20; Co -0.82 5.80 -0.20; Co 2.46 3.48 -0.20; Co 5.74 1.16 -0.20; Co 7.37 3.48 -0.20; Co 0.82 1.16 -0.20; Co 0.82 8.11 -0.20; Co 5.73 8.11 -0.20"}, "layers": [{"copies": 1, "per_nm²": 1.1, "each_further_copy_eV": {"rev-vdW-DF2": -0.56, "r²SCAN+rVV10": -0.54, "optB88-vdW": -0.6, "RPBE": -0.34, "range": "0.26 eV, 51% of their mean size (0.06 eV without RPBE)", "signs": "agree"}, "in_rev-vdW-DF2": {"copies_by_their_bonds": {"Al to 2 Al and 2 Co": 1}, "bonds_to_the_slab_Å": {"Al–Al": "2.74", "Al–Co": "2.31"}, "mean_bader_charge_e": 0.82, "work_function_eV": 4.62, "largest_move_of_a_slab_atom_Å": 0.13, "the_last_copy's_wavenumbers_cm-1": "174 187 289", "structure_Å": "Al 3.28 4.63 1.67"}}, {"copies": 4, "per_nm²": 4.4, "each_further_copy_eV": {"rev-vdW-DF2": -0.58, "r²SCAN+rVV10": -0.59, "optB88-vdW": -0.61, "RPBE": -0.42, "range": "0.19 eV, 35% of their mean size (0.03 eV without RPBE)", "signs": "agree"}, "mean_of_all_copies_eV": {"rev-vdW-DF2": -0.57, "r²SCAN+rVV10": -0.57, "optB88-vdW": -0.6, "RPBE": -0.4}, "in_rev-vdW-DF2": {"copies_by_their_bonds": {"Al to 2 Al and 2 Co": 4}, "bonds_to_the_slab_Å": {"Al–Al": "2.74 to 2.87", "Al–Co": "2.33 to 2.45"}, "to_the_nearest_other_copy_Å": "2.73 to 3.98", "contacts_of_bonding_length_between_copies": {"Al–Al": 2}, "mean_bader_charge_e": 0.72, "work_function_eV": 4.44, "largest_move_of_a_slab_atom_Å": 0.17, "the_last_copy's_wavenumbers_cm-1": "155 176 278", "structure_Å": "Al -3.18 9.34 1.81; Al 3.18 4.57 1.81; Al 1.64 2.32 1.92; Al 0.00 6.95 1.69"}}, {"copies": 6, "per_nm²": 6.6, "each_further_copy_eV": {"rev-vdW-DF2": -0.6, "r²SCAN+rVV10": -0.66, "optB88-vdW": -0.62, "RPBE": -0.45, "range": "0.21 eV, 36% of their mean size (0.06 eV without RPBE)", "signs": "agree"}, "mean_of_all_copies_eV": {"rev-vdW-DF2": -0.58, "r²SCAN+rVV10": -0.6, "optB88-vdW": -0.61, "RPBE": -0.42}, "in_rev-vdW-DF2": {"copies_by_their_bonds": {"Al to 2 Al and 2 Co": 6}, "bonds_to_the_slab_Å": {"Al–Al": "2.77 to 2.88", "Al–Co": "2.37 to 2.46"}, "to_the_nearest_other_copy_Å": "2.73", "contacts_of_bonding_length_between_copies": {"Al–Al": 4}, "mean_bader_charge_e": 0.69, "work_function_eV": 4.49, "largest_move_of_a_slab_atom_Å": 0.16, "the_last_copy's_wavenumbers_cm-1": "146 208 259", "structure_Å": "Al 0.00 6.95 1.90; Al 1.64 2.32 1.90; Al 3.16 4.58 1.81; Al 4.80 -0.06 1.81; Al 9.95 0.06 1.82; Al -1.52 4.69 1.81"}}, {"copies": 8, "per_nm²": 8.8, "each_further_copy_eV": {"rev-vdW-DF2": -0.52, "r²SCAN+rVV10": -0.51, "optB88-vdW": -0.52, "RPBE": -0.49, "range": "0.03 eV, 6% of their mean size (0.01 eV without RPBE)", "signs": "agree"}, "mean_of_all_copies_eV": {"rev-vdW-DF2": -0.57, "r²SCAN+rVV10": -0.58, "optB88-vdW": -0.59, "RPBE": -0.43}, "in_rev-vdW-DF2": {"copies_by_their_bonds": {"Al to 1 Al and 2 Co": 4, "Al to 2 Al and 2 Co": 4}, "bonds_to_the_slab_Å": {"Al–Al": "2.65 to 2.87", "Al–Co": "2.42 to 2.53"}, "to_the_nearest_other_copy_Å": "2.89", "contacts_of_bonding_length_between_copies": {"Al–Al": 10}, "mean_bader_charge_e": 0.58, "work_function_eV": 4.64, "largest_move_of_a_slab_atom_Å": 0.24, "the_last_copy_is_bonded": "Al to 2 Al and 2 Co", "the_last_copy's_wavenumbers_cm-1": "136 178 238", "structure_Å": "Al 6.12 2.62 1.96; Al 4.92 0.00 1.90; Al -0.44 7.26 1.96; Al 3.71 4.33 1.96; Al 4.91 6.96 1.90; Al 0.44 -0.31 1.96; Al -1.63 4.63 1.90; Al 1.63 2.32 1.90"}}, {"copies": 10, "per_nm²": 11.0, "each_further_copy_eV": {"rev-vdW-DF2": -0.49, "r²SCAN+rVV10": -0.61, "optB88-vdW": -0.47, "RPBE": -0.52, "range": "0.14 eV, 27% of their mean size (0.14 eV without RPBE)", "signs": "agree"}, "mean_of_all_copies_eV": {"rev-vdW-DF2": -0.55, "r²SCAN+rVV10": -0.59, "optB88-vdW": -0.56, "RPBE": -0.45}, "in_rev-vdW-DF2": {"copies_by_their_bonds": {"Al to 1 Al and 2 Co": 4, "Al to 2 Al and 2 Co": 4, "Al to 2 Al": 2}, "bonds_to_the_slab_Å": {"Al–Al": "2.63 to 2.99", "Al–Co": "2.39 to 2.56"}, "to_the_nearest_other_copy_Å": "2.64 to 2.85", "contacts_of_bonding_length_between_copies": {"Al–Al": 19}, "mean_bader_charge_e": 0.43, "work_function_eV": 4.58, "largest_move_of_a_slab_atom_Å": 0.23, "the_last_copy_is_bonded": "Al to 2 Al", "the_last_copy's_wavenumbers_cm-1": "125 212 273", "structure_Å": "Al 4.42 7.30 1.98; Al 6.50 9.11 1.91; Al 3.41 4.75 1.91; Al 5.31 -0.28 1.97; Al 8.69 4.29 1.98; Al -0.14 6.84 1.91; Al 6.62 2.48 1.91; Al -0.76 9.35 2.42; Al 1.25 2.60 1.97; Al 4.04 2.24 2.42"}}, {"copies": 12, "per_nm²": 13.2, "each_further_copy_eV": {"rev-vdW-DF2": -0.4, "r²SCAN+rVV10": -0.5, "optB88-vdW": -0.33, "RPBE": -0.43, "range": "0.17 eV, 41% of their mean size (0.17 eV without RPBE)", "signs": "agree"}, "mean_of_all_copies_eV": {"rev-vdW-DF2": -0.53, "r²SCAN+rVV10": -0.57, "optB88-vdW": -0.53, "RPBE": -0.45}, "in_rev-vdW-DF2": {"copies_by_their_bonds": {"Al to 2 Al and 2 Co": 4, "Al to 1 Al and 2 Co": 4, "Al to 2 Al and 1 Co": 2, "Al to 2 Al": 2}, "bonds_to_the_slab_Å": {"Al–Al": "2.65 to 2.96", "Al–Co": "2.45 to 2.75"}, "to_the_nearest_other_copy_Å": "2.63 to 2.73", "contacts_of_bonding_length_between_copies": {"Al–Al": 30}, "mean_bader_charge_e": 0.33, "work_function_eV": 4.51, "largest_move_of_a_slab_atom_Å": 0.23, "the_last_copy_is_bonded": "Al to 2 Al", "the_last_copy's_wavenumbers_cm-1": "151 162 276", "structure_Å": "Al -0.05 0.14 1.92; Al 5.43 4.85 2.26; Al -0.51 9.05 2.26; Al 4.49 7.41 2.06; Al 0.43 6.50 2.06; Al 6.71 2.32 1.92; Al 2.71 4.89 2.06; Al 2.21 9.02 2.06; Al 1.49 2.31 1.92; Al 4.10 2.32 2.31; Al -1.59 4.50 1.92; Al 7.38 6.95 2.31"}}, {"copies": 13, "per_nm²": 14.3, "each_further_copy_eV": {"rev-vdW-DF2": -0.22, "r²SCAN+rVV10": -0.19, "optB88-vdW": -0.39, "RPBE": 0.05, "range": "0.44 eV, 207% of their mean size (0.20 eV without RPBE)", "signs": "differ, but only by RPBE's"}, "mean_of_all_copies_eV": {"rev-vdW-DF2": -0.5, "r²SCAN+rVV10": -0.54, "optB88-vdW": -0.52, "RPBE": -0.41}, "in_rev-vdW-DF2": {"copies_by_their_bonds": {"Al to 2 Al and 2 Co": 8, "Al to 2 Al": 3, "no bond to the slab": 2}, "bonds_to_the_slab_Å": {"Al–Al": "2.73 to 3.05", "Al–Co": "2.42 to 2.50"}, "to_the_nearest_other_copy_Å": "2.57 to 2.66", "contacts_of_bonding_length_between_copies": {"Al–Al": 30}, "mean_bader_charge_e": 0.36, "work_function_eV": 4.09, "largest_move_of_a_slab_atom_Å": 0.13, "the_last_copy_is_bonded": "Al to 2 Al and 2 Co", "the_last_copy's_wavenumbers_cm-1": "213 226 279", "structure_Å": "Al 9.02 2.31 2.90; Al 6.66 2.17 1.88; Al 4.10 2.32 2.59; Al 5.72 4.61 2.47; Al 2.45 6.95 2.90; Al 1.54 2.48 1.88; Al -1.54 4.66 1.92; Al 2.48 0.03 2.46; Al 5.10 -0.04 1.88; Al 3.10 4.68 1.88; Al 0.00 6.85 1.92; Al 4.91 7.06 1.92; Al 9.74 -0.04 1.92"}}, {"copies": 14, "per_nm²": 15.4, "each_further_copy_eV": {"rev-vdW-DF2": 0.45, "r²SCAN+rVV10": 0.5, "optB88-vdW": 0.46, "RPBE": 0.45, "range": "0.05 eV, 11% of their mean size (0.05 eV without RPBE)", "signs": "agree"}, "mean_of_all_copies_eV": {"rev-vdW-DF2": -0.44, "r²SCAN+rVV10": -0.47, "optB88-vdW": -0.45, "RPBE": -0.35}, "in_rev-vdW-DF2": {"copies_by_their_bonds": {"Al to 2 Al and 2 Co": 8, "no bond to the slab": 4, "Al to 2 Al": 2}, "bonds_to_the_slab_Å": {"Al–Al": "2.72 to 3.04", "Al–Co": "2.40 to 2.48"}, "to_the_nearest_other_copy_Å": "2.55 to 2.63", "contacts_of_bonding_length_between_copies": {"Al–Al": 36}, "mean_bader_charge_e": 0.35, "work_function_eV": 3.82, "largest_move_of_a_slab_atom_Å": 0.14, "the_last_copy_is_bonded": "Al to 2 Al and 2 Co", "the_last_copy's_wavenumbers_cm-1": "202 259 283", "structure_Å": "Al 8.19 4.64 1.88; Al 6.56 9.27 1.88; Al 5.78 4.49 2.89; Al 4.14 9.13 2.89; Al 6.76 2.21 1.92; Al 5.13 6.85 1.92; Al 1.64 9.27 1.85; Al 3.28 4.64 1.85; Al 2.46 6.95 2.52; Al 4.10 2.32 2.52; Al -0.87 9.42 2.89; Al 0.77 4.78 2.89; Al 1.43 2.42 1.92; Al -0.21 7.06 1.92"}}], "denser_layers": "With 16 copies DFT's relaxations left no such layer: a copy rose out of contact with the slab (1 start). So the last row is where the search ended, and a real layer may saturate before or after it.", "whether_the_methods_agree_on_further_copies": {"margin_eV": 0.05, "on_each_member's_sign": {"agree": 7, "disagree": 1}, "on_each_pair's_order": {"agree": 13, "disagree": 7, "too_close_to_tell": 8}}, "run_times": ["a search for a fragment's layers with the learned potential PET-MAD (84 atoms): 1,540 s on 16 vCPUs (AMD EPYC).", "anneals by molecular dynamics, and relaxations with a learned potential, and not DFT, 9 runs (65 to 80 atoms): 97 to 127 s each on one shared H100.", "relaxations with a learned potential, and not DFT, 9 runs (65 to 80 atoms): 1 s each on one shared H100.", "rev-vdW-DF2 relaxation of a slab in our DFT code, 32 runs (64 to 80 atoms): 17 to 83 s each on 16 vCPUs (AMD EPYC, Intel Xeon).", "rev-vdW-DF2 single point on a slab in our DFT code, with a search for lower electronic states, 10 runs (64 to 78 atoms): 11 to 384 s each on 16 vCPUs (AMD EPYC).", "r²SCAN+rVV10 single point on a slab in our DFT code, with a search for lower electronic states, 9 runs (64 to 78 atoms): 62 to 142 s each on 16 vCPUs (AMD EPYC, Intel Xeon).", "optB88-vdW single point on a slab in our DFT code, with a search for lower electronic states, 9 runs (64 to 78 atoms): 23 to 40 s each on 16 vCPUs (AMD EPYC).", "RPBE single point on a slab in our DFT code, with a search for lower electronic states, 9 runs (64 to 78 atoms): 15 to 32 s each on 16 vCPUs (AMD EPYC).", "rev-vdW-DF2 force constants of an adsorbate by finite differences in our DFT code, 8 runs (65 to 78 atoms): 45 to 79 s each on 16 vCPUs (AMD EPYC)."]}